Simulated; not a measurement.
{"formula": "Ba3CdTc2O9", "space_group": "P-3m1", "property": "band gap", "method": {"name": "HSE06, without phonons or spin–orbit coupling", "program": "dft", "known_error": "In our one test on a magnet of a 4d or 5d metal HSE06's gap was about 2 eV wider than the measured one, and in 44 magnetic insulators of 3d metals it missed by 0.7 eV on average."}, "notes": ["Whether the gap is direct is judged in the zone of the magnetic cell, which is twice as large as the crystal's primitive cell and folds its bands.", "The remaining notes are on the crystal's structure and ground state.", "r²SCAN can choose the wrong magnetic order, or give one to a crystal that really has none."], "caution": "Some of these results are doubtful; see the notes after them.", "values": {"band_gap_eV": 1.46, "gap_type": "direct", "least_direct_gap_eV": 1.46}, "structure": {"cell": {"a": 5.804, "c": 7.158}, "sites": [["Ba", "1a", 0, 0, 0], ["Ba", "2d", "1/3", "2/3", 0.3376], ["Cd", "1b", 0, 0, 0.5], ["Tc", "2d", "1/3", "2/3", 0.8403], ["O", "3e", 0.5, 0, 0], ["O", "6i", 0.1782, 0.8218, 0.6875]], "relaxed_in": "r²SCAN", "starting_structure": "a calculated one from the Alexandria database"}, "ground_state": {"method": "r²SCAN", "program": "dft", "energy_above_hull_meV_per_atom": 0, "band_gap_eV": 0.17, "magnetic_order": "antiferromagnetic", "kind_of_order_is_decided_in_this_method": false}, "notes_on_the_results": {"notes": ["HSE06's state is the lower of two that were found with the d or f orbitals filled differently, by 12 meV per atom.", "HSE06 can hold up moments and open a false gap in a compound of a 4d or 5d metal that is really a metal, as many ruthenates and molybdates are.", "The remaining notes are on the crystal's structure and ground state.", "The magnetic order is in doubt, since the runs that ranked the orders may have filled the orbitals differently.", "In its magnetic order, a distortion strains the crystal by up to 1.5% and shifts atoms by up to 0.02 Å, which is averaged out in the structure that is given."]}, "run_times": {"this_property": ["HSE06 single point with band energies (30 atoms, 30 k-points, bands at 9 k-points, spin-polarised): 58 s on 16 vCPUs (AMD EPYC).", "HSE06 single point with band energies (30 atoms, 30 k-points, bands at 9 k-points, spin-polarised): 2.1 min on 32 vCPUs (Intel Xeon).", "PBEsol+U single point, 6 runs (30 atoms, 9 k-points, spin-polarised): 14 to 22 s each on 4 vCPUs (Intel Xeon), summing to 1.9 min.", "PBEsol+U search for the lowest filling of the orbitals (30 atoms, 9 k-points, spin-polarised, light settings): 8.2 min on 4 vCPUs (Intel Xeon).", "Together these used 2.0 vCPU-hours."]}}